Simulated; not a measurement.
{"formula": "CuInHfS3", "space_group": "Cmcm", "property": "electric field gradients and quadrupole couplings", "method": {"name": "r²SCAN", "program": "dft", "known_error": "In our tests on 74 crystals, 83 quadrupole couplings of various elements lay typically 10% from the measured ones, and within 25% four times in five, though small ones can be far off."}, "notes": ["The gradients are for atoms at rest. Vzz is the tensor's principal value of largest size. A coupling is the size of eQVzz/h, for the isotope's tabulated quadrupole moment Q (Stone, IAEA, INDC(NDS)-0833, 2021). A site's number counts its element's sites in the structure's order.", "Spin–orbit coupling is left out, which can move the gradients at and beside In and Hf. In our tests it moved some heavy elements' by next to nothing, and Bi's in Bi₂Se₃ by over half.", "The remaining notes are on the crystal's structure and ground state.", "r²SCAN puts Cu's and Ag's filled d levels too high, so such a compound's gap is typically 0.6 to 1.1 eV too narrow, and can close."], "caution": "Some of these results are doubtful; see the notes after them.", "structure": {"cell": {"a": 3.681, "b": 14.044, "c": 9.741}, "sites": [["Cu", "4c", 0, 0.4585, 0.25], ["In", "4c", 0, 0.7368, 0.25], ["Hf", "4a", 0, 0, 0], ["S", "4c", 0, 0.0606, 0.25], ["S", "8f", 0, 0.377, 0.0483]], "relaxed_in": "r²SCAN", "starting_structure": "a calculated one from the Alexandria database"}, "values": {"sites": {"Cu": {"Vzz_1e21_V_per_m2": 0.34, "asymmetry": 0.8, "Vzz_axis": "along a", "isotope": "63Cu", "quadrupole_coupling_size_MHz": 1.78, "highest_NQR_line_MHz": 0.984}, "In": {"Vzz_1e21_V_per_m2": -2.28, "asymmetry": 0.23, "isotope": "115In", "quadrupole_coupling_size_MHz": 42.5, "highest_NQR_line_MHz": 7.05}, "Hf": {"Vzz_1e21_V_per_m2": 8.35, "asymmetry": 0.18, "isotope": "177Hf", "quadrupole_coupling_size_MHz": 680, "highest_NQR_line_MHz": 145}, "S1": {"Vzz_1e21_V_per_m2": -1.77, "asymmetry": 0.1, "isotope": "33S", "quadrupole_coupling_size_MHz": 2.98, "highest_NQR_line_MHz": 1.49}, "S2": {"Vzz_1e21_V_per_m2": 3.4, "asymmetry": 0.05, "isotope": "33S", "quadrupole_coupling_size_MHz": 5.71, "highest_NQR_line_MHz": 2.86}}}, "ground_state": {"method": "r²SCAN", "program": "dft", "energy_above_hull_meV_per_atom": 41, "magnetic_order": "none"}, "notes_on_the_results": {"notes": ["By Löwdin's projections, Cu's d orbitals hold 9.72 electrons, and dxy + dx²−y² − (dxz + dyz)/2 − dz² is −0.03, with z along the axis of Vzz. These counts move charge from anions to cations, so they compare only between sites with like neighbours, and to about 0.03 electron. A positive imbalance makes Vzz more positive, but uneven p orbitals, which aren't counted, often outweigh it.", "Where the asymmetry is near 1, Vzz's sign and axis say little."]}, "run_times": {"this_property": ["r²SCAN single point with electric field gradients (12 atoms, 160 k-points): 22 s on 4 vCPUs (AMD EPYC).", "r²SCAN single point (12 atoms, 160 k-points): 33 s on 4 vCPUs (AMD EPYC).", "Together these used 3.7 vCPU-minutes."]}}